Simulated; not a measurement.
{"formula": "Mn2Pd4AlSn", "space_group": "R-3m", "property": "optical response and colour of a metal", "method": {"name": "r²SCAN", "program": "dft", "known_error": "In our tests on 21 metals, its reflectance near 633 nm missed the measured one by 4 percentage points in the median, but by 19 to 28 in copper, TiN and AuAl₂, and in an earlier test by 38 in VN."}, "notes": ["The spectrum is that of independent particles, without local fields or spin–orbit coupling. The free electrons' damping isn't calculated, but taken as 0.1 eV. The transitions between bands are smeared by 0.1 eV, and their lifetimes, which would smooth peaks and dips, are left out.", "A reflectance is a flat surface's at normal incidence, and the colour is that of its mirror reflection in daylight. They and ε are means over polarisations. The film is free-standing and has that mean ε, and the sunlight is AM1.5G. The sphere is far smaller than the wavelength, and a value for a range is a mean over photon energy.", "These are the figures of the magnetic order that is given, and can change much with that order. The plasma energy and colour can be far off if the moments are false.", "The lowest plasmon is taken as the first energy at which ε₁ rises through zero with an ε₂ under 2, or under 5 if that zero is sharp. The strongest peak of energy loss can lie far higher. Over 8 eV ε₁ often grazes zero, so the plasmon can be many eV wide, and another zero could have counted. Its energy hasn't been tested against measurement.", "The remaining notes are on the crystal's structure and ground state.", "r²SCAN can give a metal moments that are too large, or that the real one lacks, and can choose the wrong order."], "values": {"unscreened_plasma_energy_of_free_electrons_eV": 5.86, "least_unscreened_plasma_energy_over_polarisations_eV": 5.51, "polarisation_of_plasmon_and_onset": "none, as they are those of the mean ε", "lowest_plasmon_eV": 13.43, "interband_onset_eV": null, "reflectance_percent": {"450 nm": 36, "550 nm": 44, "633 nm": 57, "650 nm": 59}, "permittivity_at_633_nm": {"ε1": -5.2, "ε2": 7.6}, "interband_ε2": {"0.5 eV": 97, "0.75 eV": 33, "1 eV": 17, "1.25 eV": 9.8, "1.5 eV": 8.3, "2 eV": 7.1, "3 eV": 8.0, "5 eV": 8.6}, "plasmonic_quality_−ε1/ε2_at_633_nm": 0.69, "colour_CIELAB": {"L*": 73, "a*": 8, "b*": 11, "C*": 13}, "sunlight_absorbed_by_an_opaque_piece_percent": 35, "daylight_through_a_10_nm_film_percent": 49, "width_of_hyperbolic_range_eV": 0.0, "absorption_of_a_small_sphere_in_water_um2_per_um3": {"400 to 700 nm": 28, "700 to 1350 nm": 5.5}, "mean_interband_ε2_from_800_to_2500_nm": 26}, "structure": {"cell": {"a": 4.424, "c": 21.864}, "sites": [["Mn", "6c", 0, 0, 0.2507], ["Pd", "6c", 0, 0, 0.1184], ["Pd", "6c", 0, 0, 0.3711], ["Al", "3a", 0, 0, 0], ["Sn", "3b", 0, 0, 0.5]], "relaxed_in": "r²SCAN", "starting_structure": "a calculated one, made by putting other elements into a structure from the Materials Project or the Crystallography Open Database and relaxing it with the learned potential PET-OMat"}, "ground_state": {"method": "r²SCAN", "program": "dft", "energy_above_hull_meV_per_atom": 9, "magnetic_order": "ferromagnetic"}, "notes_on_the_results": {"notes": ["The free electrons' plasma energy is 5.86 eV (6.0 across c and 5.5 along c). The mean ε₁ first rises through zero at 2.46 eV, but with an ε₂ of 7.3 that is too damped to count as a plasmon. The lowest zero that is sharp, or has little loss, is the plasmon at 13.43 eV.", "Up to 8 eV, the mean ε₂ of the transitions between bands has a local peak of 9.7 at 4.6 eV. It is already over 1 at 0.3 eV, the lowest energy that is looked at, so no onset is given. A clear window, in which it stays under 1 just above the plasmon, is looked for only where the plasmon lies under 5 eV.", "At 633 nm, depending on the polarisation, it reflects 56% across c and 58% along c, a contrast of 2 points.", "Between 0.5 and 5 eV, a small sphere of it in water absorbs with its most prominent peak at 2.25 eV, where its cross-section for each volume is 32 μm² per μm³ and ε is −1.9 + 7.1i. By 5 eV that cross-section has risen further, to 57. The sphere's plasmon needs ε₁ near −3.5 and a small ε₂."]}, "run_times": {"this_property": ["r²SCAN single point with independent-particle optics (8 atoms, 864 k-points, 68 empty bands, k·p interpolation between the k-points, spin-polarised): 80 min on 4 vCPUs (Intel Xeon 6975P-C)."]}}